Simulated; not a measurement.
{"formula": "TiCu3", "space_group": "Pmmn", "property": "electric field gradients and quadrupole couplings", "method": {"name": "r²SCAN", "program": "dft", "known_error": "In our tests on 74 crystals, 83 quadrupole couplings of various elements lay typically 10% from the measured ones, and within 25% four times in five, though small ones can be far off."}, "notes": ["The gradients are for atoms at rest. Vzz is the tensor's principal value of largest size. A coupling is the size of eQVzz/h, for the isotope's tabulated quadrupole moment Q (Stone, IAEA, INDC(NDS)-0833, 2021). A site's number counts its element's sites in the structure's order."], "caution": "Some of these results are doubtful; see the notes after them.", "structure": {"origin_choice": 2, "cell": {"a": 4.273, "b": 5.374, "c": 4.389}, "sites": [["Ti", "2a", 0.25, 0.25, 0.1598], ["Cu", "2b", 0.25, 0.75, 0.182], ["Cu", "4e", 0.25, 0.5035, 0.6667]], "relaxed_in": "r²SCAN", "starting_structure": "a calculated one from the Materials Project"}, "values": {"sites": {"Ti": {"Vzz_1e21_V_per_m2": 2.21, "asymmetry": 0.71, "isotope": "49Ti", "quadrupole_coupling_size_MHz": 13.2, "highest_NQR_line_MHz": 2.68}, "Cu1": {"Vzz_1e21_V_per_m2": -1.52, "asymmetry": 0.73, "Vzz_axis": "along b (towards a neighbouring Ti)", "isotope": "63Cu", "quadrupole_coupling_size_MHz": 8.1, "highest_NQR_line_MHz": 4.4}, "Cu2": {"Vzz_1e21_V_per_m2": -1.07, "asymmetry": 0.54, "Vzz_axis": "along a", "isotope": "63Cu", "quadrupole_coupling_size_MHz": 5.7, "highest_NQR_line_MHz": 2.99}}}, "ground_state": {"method": "r²SCAN", "program": "dft", "energy_above_hull_meV_per_atom": 7, "magnetic_order": "none"}, "notes_on_the_results": {"notes": ["By Löwdin's projections, Cu1's d orbitals hold 9.69 electrons, and dxy + dx²−y² − (dxz + dyz)/2 − dz² is 0.00, with z along the axis of Vzz; Cu2's d orbitals hold 9.69 electrons, and dxy + dx²−y² − (dxz + dyz)/2 − dz² is 0.00, with z along the axis of Vzz. These counts move charge from anions to cations, so they compare only between sites with like neighbours, and to about 0.03 electron. A positive imbalance makes Vzz more positive, but uneven p orbitals, which aren't counted, often outweigh it.", "At Ti, a coarser mesh of k-points may change the gradient by up to a quarter, or by 0.04 × 10²¹ V/m² where it is small."]}, "run_times": {"this_property": ["r²SCAN single point with electric field gradients, 2 runs (8 atoms): 16 s (1,936 k-points) and 27 s (3,960 k-points) on 16 vCPUs (AMD EPYC).", "r²SCAN single point (8 atoms, 882 k-points): 23 s on 4 vCPUs (AMD EPYC).", "Together these used 13 vCPU-minutes."]}}